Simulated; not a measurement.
{"formula": "HfS2", "space_group": "P-3m1", "property": "point defect", "of": {"defect": "interstitial S"}, "method": {"name": "DD-RSH-CAM supercell at one k-point, with the atoms relaxed from where r²SCAN+rVV10 left them after a search in PBEsol, and corrected for its size, with r²SCAN+rVV10's changes of energy in a larger supercell of 108 atoms", "program": "VASP 6.6.1, with our DFT code for the band gap and the permittivities, and pydefect 0.10.1 for the correction", "known_error": "This sort of defect wasn't checked systematically, but donors' levels deeper than 0.1 eV were 0.4 eV from measured ones on average, and anion vacancies' 0.2 eV; those tests had no larger supercell and no relaxation in the hybrid."}, "notes": ["Charges from +2 to −2 were calculated, in a supercell of 54 atoms whose images lie 10.9 Å apart. There, at one mean-value k-point, away from Γ, VASP relaxed 19 defect structures with PBEsol, and then, with r²SCAN+rVV10, the best at each charge that the defect held. A relaxation stops, often at its first step in the second functional, once it is predicted to gain under 4 meV more in the first or 8 meV in the second, and that gain is counted. One that runs out of steps may have up to 50 meV left. The size correction (after Kumagai and Oba) uses a static permittivity of 5 to 36 by axis.", "The remaining notes are on the crystal's structure and ground state.", "The gap in r²SCAN+rVV10 is typically 20 to 30% too narrow, by our tests."], "caution": "Some of these results are doubtful; see the notes after them.", "structure": {"cell": {"a": 3.63, "c": 5.88}, "sites": [["Hf", "1a", 0, 0, 0], ["S", "2d", "1/3", "2/3", 0.2445]], "relaxed_in": "r²SCAN+rVV10", "starting_structure": "a calculated one from the Materials Project"}, "values": {"host_band_gap_eV": 2.11, "stable_charges": [2, 0], "further_charges_may_be_stable": true, "transition_levels": [{"charges": "+2/0", "above_valence_band_eV": 0.28, "below_conduction_band_eV": 1.83}]}, "ground_state": {"method": "r²SCAN+rVV10", "program": "our DFT code", "energy_above_hull_meV_per_atom": 0, "magnetic_order": "none"}, "notes_on_the_results": {"notes": ["VASP then relaxed the perfect cell and five of the defect's structures in DD-RSH-CAM, on the same lattice but without dispersion forces. The perfect cell's atoms moved by up to 0.01 Å, which gained 0.04 eV, and the defect's structures were given the same moves beforehand. The valence-band top is the perfect cell's highest level, moved by r²SCAN's step from its k-point to the true top. The gap of 2.11 eV is DD-RSH-CAM's by our DFT code on r²SCAN's structure, plus the 0.03 eV by which relaxing widened it at the cell's k-point. These values leave out spin–orbit coupling, which hardly changes the ground state's gap. DD-RSH-CAM's share of exact exchange falls from 100% at short range to 13% at long range, which is the inverse of the crystal's electronic permittivity, and is half way between at 0.4 Å. Where a band edge is made of d levels whose shell isn't full, DD-RSH-CAM's gap can be far too wide: by 1 to 3 eV in the monoxides from MnO to NiO (Liu et al., 2020, J. Phys.: Condens. Matter 32, 015502). In our tests it is 0.7 eV too wide in TiO₂, whose shell is empty, and in LiCoO₂, whose cobalt has no moment, it is 6.5 eV where HSE06 gives 4.2.", "With r²SCAN+rVV10, VASP also relaxed the states that are stable or nearly so in a larger supercell, of 108 atoms whose images lie 13.9 Å apart, and corrected them likewise. That changed their energies by +0.66 eV at +2, +0.01 eV at +1, +0.11 eV at 0, +0.27 eV at −1 and +0.50 eV at −2. DD-RSH-CAM wasn't run in that cell, and its energies at those charges are given the same changes.", "As the Fermi level rises through the gap, the defect's charge goes from +2 to 0. (+2/0) lies 0.28 eV above the valence-band top and 1.83 eV below the conduction-band bottom. It takes more than one electron at once, but there the charge +1 lies 0.04 eV higher, so near that a negative U isn't shown. No negative state was found to be stable in the gap (though the crossing (0/−2) lies only 0.10 eV inside the conduction band).", "Counting from the valence-band top, the study from r²SCAN+rVV10's energies, in HSE06's gap of 1.9 eV, has (+2/+1) at 0.06 eV; (+1/0) at 0.17 eV. That puts (+2/+1) 1.80 eV and (+1/0) 1.69 eV below HSE06's conduction-band bottom.", "At a charge of 0, it has 1 S at 2.05 Å and 1 Hf at 2.50 Å, and one S atom has moved 1.0 Å away from it. At a charge of +2, it has 2 S at 2.00 to 2.09 Å.", "At a charge of −2 it can rearrange, but the best such structure that was found misses being stable by 0.20 eV where it comes nearest: it has 2 Hf at 2.37 Å and 4 S at 2.88 Å.", "The defect's own relaxation in DD-RSH-CAM gained 0.06 eV at +2, 0.10 eV at +1, 0.02 eV at 0, 0.01 eV at −1 and 0.02 eV at −2.", "The following capture's numbers are only for information, and aren't settled, since one of its two states isn't counted as stable. At a charge of +2 the defect can capture an electron from the conduction-band bottom, which frees 1.79 eV. Its luminescence isn't settled, since a carrier has a wide orbital, which in so small a cell gains too much by exchange with itself, so these numbers are only for information. The atoms then move, by 19.5 amu^½ Å in mass-weighted distance, and give 1.10 eV to phonons, so the emission peaks at 0.70 eV. By the forces that set off that motion, the phonons' mean energy is 16 meV, and so the Huang–Rhys factor is 71. That makes the band 0.31 eV wide at half its height in the cold, and 0.57 eV at 300 K. The two states' parabolas cross 0.11 eV up, which is the classical barrier to capture without light. Any error in DD-RSH-CAM's gap passes into these energies. This capture is at the level (+2/+1), 0.31 eV above the valence-band top and 1.79 eV below the conduction-band bottom. That isn't among the levels above, since the state at a charge of +1 misses being stable by 0.04 eV where it comes nearest. In that state, with one unpaired electron and 50% of the atoms' spin on one S, it has 1 S at 1.99 Å.", "At a charge of +2 at least one starting structure didn't settle, or rearranged the whole cell, and is left out. That near the valence-band top, and at so high a charge, (+2/0) may not lie in the gap at all, given the error of the correction for the cell's size.", "Each charge's spin was chosen in PBEsol, at a k-point that splits degenerate levels, so a higher one may be the true one. At a charge of +2 the larger supercell changed the energy by far more than is usual, so the two cells may have relaxed to different structures, and the energies and levels there are less sure. Only the nearest neighbours are listed, so longer bonds may be left out.", "The remaining notes are on the crystal's structure and ground state.", "Only estimates put some other structures of this formula higher, so one may still be lower. They rest on stored DFT results in our DFT code's r²SCAN, shifted by a fit to the scale of our DFT code's r²SCAN+rVV10. Only the shift depends on structures that a learned potential relaxed."]}, "run_times": {"this_property": ["Our DFT code, r²SCAN DFPT permittivity and Born charges with their ground state (3 atoms, 288 k-points, 288-point k-mesh for the density and further k-points of its own for the field's response): 14 s on 4 vCPUs (AMD EPYC).", "Our DFT code, RPA@r²SCAN dielectric matrix at one q-point with its ground state (3 atoms, 9 k-points, 602 empty bands, 150 eV screening cutoff): 4 s on 4 vCPUs (AMD EPYC).", "Our DFT code, DD-RSH-CAM single point (3 atoms, 288 k-points): 17 s on 16 vCPUs (AMD EPYC).", "Our DFT code, DD-RSH-CAM's screened stand-in single point with band energies (3 atoms, 288 k-points, bands at 5 k-points): 41 s on 16 vCPUs (AMD EPYC).", "Our DFT code, r²SCAN single point, 2 runs (3 atoms): 3 s (196 k-points) and 5 s (700 k-points) on 4 vCPUs (AMD EPYC).", "Our DFT code, r²SCAN single point with band energies, 3 runs (3 atoms): from 4 s (320 k-points, bands at 4 k-points) to 6 s (196 k-points, bands at 119 k-points) on 4 vCPUs (AMD EPYC), summing to 15 s.", "Our DFT code, HSE06 single point with band energies (3 atoms, 288 k-points, bands at 4 k-points): 27 s on 16 vCPUs (AMD EPYC).", "Our DFT code, r²SCAN DFPT Γ-point phonons, permittivity and Born charges with their ground state (3 atoms, 288 k-points, 288-point k-mesh for the density and further k-points of its own for the field's response): 22 s on 4 vCPUs (AMD EPYC).", "pydefect, finite-size charge corrections, 27 runs: 2 to 3 s each on 4 vCPUs, summing to 69 s.", "Its runs, timed or not, include those on the perfect crystal, and the semilocal search for the defect's structures."]}}